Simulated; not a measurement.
{"formula": "CuNi2(PO4)2", "space_group": "P2_1/c", "property": "relaxed structure and formation energy", "method": {"name": "r²SCAN+U (U = 2.4 eV on Ni)", "program": "dft", "known_error": "On oxides and halides with a U in our tests, it missed measured formation enthalpies by 0.03 eV per atom and volumes by 1% on average. Its competing phases and elements may have used any of our builds. Put on one zero, their energies agreed within 0.13 meV per atom in nine of ten, but about one magnetic run in fifty ended in another state."}, "notes": ["A learned potential took the relaxation's first steps, and DFT finished it. No distortion of lower symmetry was looked for, except any that an order of spins or orbitals brings, so the crystal may be unstable against one.", "The hull is built from a list of measured and predicted phases of these elements, in the same method. Most of those were relaxed by a learned potential and then loosely by DFT, which in a few left the potential's cell as it was.", "The energies of the metals with a U, and of O₂, F₂ and Cl₂, each have a shift that is fitted to measured formation enthalpies.", "A label such as O1 counts that element's sites, in the structure's order.", "The formation energy is relative to fcc Cu, Ni's fitted energy, black P (measured enthalpies usually start from red P or else from white P, which lies higher) and O₂'s fitted energy.", "Our list of phases has no other structure of this formula, so none was compared.", "r²SCAN binds monovalent Cu in oxides too weakly against divalent Cu and the metal, by about 0.1 eV for each Cu atom in our test against measurement. So it makes Cu₂O unstable against CuO and Cu, though the real one is stable.", "r²SCAN+U can choose the wrong magnetic order, or give one to a crystal that really has none."], "caution": "Some of these results are doubtful; see the notes after them.", "values": {"formation_energy_eV_per_atom": -1.919, "energy_above_hull_meV_per_atom": 0, "band_gap_eV": 1.7, "gap_is_direct": false, "least_direct_gap_eV": 1.75, "density_g_per_cm3": 4.35, "volume_Å3_per_atom": 10.89, "magnetic_order": "ferrimagnetic", "kind_of_order_is_decided_in_this_method": true, "net_moment_μB_per_formula_unit": 3.0, "dimensions_of_bonding": 3, "is_polar": false, "nearest_neighbours_Å": {"P–O": 1.52, "Cu–O": 1.94, "Ni–O": 2.02}, "neighbours": {"Cu": "6 O (2 at 1.94, 2 at 2.00 and 2 at 2.68 Å) [CuO₄ square; 2 more O at 3.03 Å]", "Ni": "6 O (5 at 2.02 to 2.06 and 1 at 2.74 Å) [NiO₅ square pyramid; 1 more O at 3.28 Å]", "P": "4 O at 1.52 to 1.56 Å", "O1": "1 P at 1.54 Å and 2 Ni at 2.03 Å", "O2": "1 P at 1.52 Å, 2 Ni at 2.02 and 2.74 Å and 1 Cu at 2.68 Å", "O3 and O4": "1 P at 1.55 to 1.56 Å, 1 Cu at 1.94 to 2.00 Å and 1 Ni at 2.04 to 2.06 Å"}, "shortest_distances_of_other_pairs_Å": {"Ni–P": 2.92, "Cu–P": 2.99, "Ni–Ni": 3.05, "Cu–Ni": 3.38}, "lowest_mixture_of_other_formulas": [{"formula": "Ni3(PO4)2", "space_group": "P2_1/c", "share_of_atoms": 0.667, "formation_energy_eV_per_atom": -1.996, "structure_is_from": "the Materials Project"}, {"formula": "Cu3(PO4)2", "space_group": "P-1", "share_of_atoms": 0.333, "formation_energy_eV_per_atom": -1.758, "structure_is_from": "the Materials Project"}], "energy_above_that_mixture_meV_per_atom": -2}, "structure": {"cell": {"a": 4.67, "b": 9.453, "c": 7.89, "beta": 125.63}, "sites": [["Cu", "2a", 0, 0, 0], ["Ni", "4e", 0.1763, 0.1247, 0.649], ["P", "4e", 0.3414, 0.6776, 0.3503], ["O", "4e", 0.0826, 0.584, 0.1598], ["O", "4e", 0.2195, 0.6699, 0.8258], ["O", "4e", 0.2963, 0.1748, 0.1163], ["O", "4e", 0.3874, 0.6121, 0.5458]], "relaxed_in": "r²SCAN+U (U = 2.4 eV on Ni)", "before_relaxation": {"source": "a calculated one from the Materials Project", "space_group": "P2_1/c", "cell": {"a": 4.73, "b": 9.578, "c": 7.984, "beta": 125.84}, "sites": [["Cu", "2a", 0, 0, 0], ["Ni", "4e", 0.1748, 0.1256, 0.6482], ["P", "4e", 0.3396, 0.6762, 0.3503], ["O", "4e", 0.0839, 0.5824, 0.16], ["O", "4e", 0.2152, 0.6726, 0.8253], ["O", "4e", 0.2982, 0.1758, 0.1149], ["O", "4e", 0.3873, 0.6112, 0.5461]]}}, "notes_on_the_results": {"notes": ["Through its 6 O, Cu shares edges with 2 Ni, and corners with 4 Ni and 6 P. Through its 6 O, Ni shares edges with 1 Cu, 1 Ni and 1 P, and corners with 2 Cu, 2 Ni (Ni–O–Ni 157°) and 4 P. Through its 4 O, P shares an edge with 1 Ni, and corners with 3 Cu and 4 Ni.", "The relaxed crystal is itself among the listed phases, one from the Materials Project, and the Materials Project or the COD lists a sample in its space group.", "Occupations of the d shells' natural orbitals, out of 1 for each spin, with U = 2.4 eV on Ni: Ni, majority 1.00 × 3, 0.99 × 2 and minority 1.00 × 3, 0.14, 0.10.", "The band gap is indirect, from the zone-boundary point k = (0.5, 0, 0) to a point near k = (0.11, 0, −0.33). Both edges of the gap belong to the majority spin. The least direct gap within one spin lies at a point near k = (0.22, 0, −0.6). Here k is in the reciprocal axes of the conventional cell.", "The crystal has moments on Cu, which has no U, and in our tests on such compounds the gap in r²SCAN+U was typically a third of HSE06's."]}, "run_times": {"relaxation_and_ground_state": ["The learned potential PET-OMat, first guess at the structure, which DFT may not use (26 atoms): 8 s on 4 vCPUs (Intel Xeon).", "r²SCAN+U single point, 23 runs (spin-polarised): from 7 s (26 atoms, 36 k-points, light settings) to 30 s (26 atoms, 128 k-points) on 16 vCPUs (AMD EPYC), summing to 5.7 min.", "r²SCAN+U single point, 2 runs (26 atoms, light settings): 13 s (36 k-points) and 26 s (32 k-points, spin-polarised) on 4 vCPUs (AMD EPYC).", "r²SCAN+U relaxation, 3 runs (spin-polarised): from 17 s (26 atoms, 36 k-points, 5 steps) to 25 s (52 atoms, 16 k-points, 5 steps) on 16 vCPUs (AMD EPYC), summing to 62 s.", "r²SCAN+U single point with band energies, 3 runs (26 atoms, 128 k-points, spin-polarised): from 21 s (bands at 20 k-points) to 36 s (bands at 101 k-points) on 16 vCPUs (AMD EPYC), summing to 85 s.", "Together these used 2.2 vCPU-hours."]}}